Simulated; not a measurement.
{"formula": "CaNb2O4", "space_group": "Pbcm", "property": "point defect", "of": {"defect": "interstitial H"}, "method": {"name": "DD-RSH-CAM supercell at one k-point, with the atoms relaxed from where r²SCAN left them after a search in PBEsol, and corrected for its size, with r²SCAN's changes of energy in a larger supercell of 224 atoms", "program": "VASP 6.6.1, with our DFT code for the band gap and the permittivities, and pydefect 0.10.1 for the correction", "known_error": "Hydrogen's levels were 0.13 eV from measured ones on average in eight semiconductors; those tests had no larger supercell and no relaxation in the hybrid."}, "notes": ["Charges from +1 to −1 were calculated, in a supercell of 112 atoms whose images lie 11.7 Å apart. There, at one mean-value k-point, away from Γ, VASP relaxed 25 defect structures with PBEsol, and then, with r²SCAN, the best at each charge that the defect held. A relaxation stops, often at its first step in the second functional, once it is predicted to gain under 4 meV more in the first or 8 meV in the second, and that gain is counted. One that runs out of steps may have up to 50 meV left. The size correction (after Kumagai and Oba) uses a static permittivity of 7.8 to 14.0 by axis.", "Only its likeliest places were calculated, so a lower one may have been missed. Only the nearest neighbours are listed, so longer bonds may be left out.", "The remaining notes are on the crystal's structure and ground state.", "The gap in r²SCAN is typically 20 to 30% too narrow, by our tests."], "structure": {"cell": {"a": 5.058, "b": 11.898, "c": 5.844}, "sites": [["Ca", "4d", 0.1915, 0.0037, 0.25], ["Nb", "4c", 0.3439, 0.25, 0], ["Nb", "4d", 0.1597, 0.7464, 0.25], ["O", "4d", 0.4861, 0.8565, 0.25], ["O", "4d", 0.4941, 0.6402, 0.25], ["O", "8e", 0.0074, 0.1379, 0.5043]], "relaxed_in": "r²SCAN", "starting_structure": "a measured one from the Crystallography Open Database"}, "values": {"host_band_gap_eV": 2.25, "stable_charges": [1, -1], "transition_levels": [{"charges": "+1/-1", "above_valence_band_eV": 0.74, "below_conduction_band_eV": 1.51}]}, "ground_state": {"method": "r²SCAN", "program": "our DFT code", "energy_above_hull_meV_per_atom": 0, "magnetic_order": "none"}, "notes_on_the_results": {"notes": ["VASP then relaxed the perfect cell and four of the defect's structures in DD-RSH-CAM, on the same lattice. The perfect cell's atoms moved by up to 0.03 Å, which gained 0.41 eV, and the defect's structures were given the same moves beforehand. The valence-band top is the perfect cell's highest level, moved by r²SCAN's step from its k-point to the true top. The gap of 2.25 eV is DD-RSH-CAM's by our DFT code on r²SCAN's structure, less the 0.02 eV by which relaxing narrowed it at the cell's k-point. DD-RSH-CAM's share of exact exchange falls from 100% at short range to 13% at long range, which is the inverse of the crystal's electronic permittivity, and is half way between at 0.3 Å. Where a band edge is made of d levels whose shell isn't full, DD-RSH-CAM's gap can be far too wide: by 1 to 3 eV in the monoxides from MnO to NiO (Liu et al., 2020, J. Phys.: Condens. Matter 32, 015502). In our tests it is 0.7 eV too wide in TiO₂, whose shell is empty, and in LiCoO₂, whose cobalt has no moment, it is 6.5 eV where HSE06 gives 4.2.", "With r²SCAN, VASP also relaxed the states that are stable or nearly so in a larger supercell, of 224 atoms whose images lie 15.5 Å apart, and corrected them likewise. That changed their energies by −0.03 eV at +1, 0.00 eV at 0 and −0.03 eV at −1. DD-RSH-CAM wasn't run in that cell, and its energies at those charges are given the same changes.", "As the Fermi level rises through the gap, the defect's charge goes from +1 to −1. (+1/−1) lies 0.74 eV above the valence-band top and 1.51 eV below the conduction-band bottom. It takes more than one electron at once (negative U), and there the charge 0 lies 0.67 eV higher by a hydrogen-like estimate.", "Counting from the valence-band top, the study from r²SCAN's energies, in HSE06's gap of 2.1 eV, has (+1/−1) at 0.67 eV. That puts (+1/−1) 1.41 eV below HSE06's conduction-band bottom.", "At a charge of +1, it has 3 Nb at 1.76 Å. At a charge of −1, it has 3 Ca at 2.15 to 2.41 Å and 4 O at 2.24 to 2.45 Å.", "The defect's own relaxation in DD-RSH-CAM gained 0.00 eV at +1, 0.04 eV at 0 and 0.01 eV at −1.", "From H₂ gas at 1000 K and 1 bar, whatever else that would form, H⁺ costs 1.64 eV with the Fermi level at the valence-band top."]}, "run_times": {"this_property": ["Our DFT code, r²SCAN DFPT permittivity and Born charges with their ground state (28 atoms, 48 k-points, further k-points of its own for the field's response): 52 s on 16 vCPUs (AMD EPYC).", "Our DFT code, RPA@r²SCAN dielectric matrix at one q-point with its ground state (28 atoms, 2 k-points, 1,467 empty bands, 150 eV screening cutoff): 49 s on 16 vCPUs (AMD EPYC).", "Our DFT code, DD-RSH-CAM single point (28 atoms, 24 k-points): 2.1 min on 16 vCPUs (AMD EPYC).", "Our DFT code, DD-RSH-CAM's screened stand-in single point with band energies (28 atoms, 24 k-points, bands at 6 k-points): 3.9 min on 16 vCPUs (AMD EPYC).", "Our DFT code, r²SCAN single point (28 atoms, 24 k-points): 13 s on 4 vCPUs (AMD EPYC).", "Our DFT code, HSE06 single point with band energies (28 atoms, 24 k-points, bands at 6 k-points): 2.9 min on 16 vCPUs (AMD EPYC).", "Our DFT code, r²SCAN single point with band energies (28 atoms, 64 k-points, bands at 4 k-points): 30 s on 4 vCPUs (AMD EPYC).", "Our DFT code, r²SCAN DFPT Γ-point phonons, permittivity and Born charges with their ground state (28 atoms, 48 k-points, further k-points of its own for the field's response): 2.2 min on 16 vCPUs (AMD EPYC).", "pydefect, finite-size charge corrections, 39 runs: 2 to 4 s each on 4 vCPUs, summing to 1.8 min.", "Its runs, timed or not, include those on the perfect crystal, and the semilocal search for the defect's structures."]}}